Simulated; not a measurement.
{"formula": "Li3VO4·8H2O", "space_group": "P1", "property": "dielectric response", "method": {"name": "r²SCAN perturbation theory for the field, and r²SCAN+rVV10 finite displacements for the vibrations, at 0 K", "program": "dft", "known_error": "In our tests against measurements, in r²SCAN, electronic permittivities under 5, in transition metals' compounds, were typically 10% off (4 crystals), and static ones under 20 were 4% off (85, mostly measured at room temperature), but no tested crystal was molecular or hydrogen-bonded."}, "notes": ["Harmonic stretches of bonds to H lie several per cent above the real ones.", "Any group that turns in the real crystal, and would add to the static permittivity, is held here in one orientation.", "The indices and the reflectance, at normal incidence, hold well below the gap and above the vibrations, and the polarisability is by Clausius and Mossotti's relation. A single permittivity is a mean over directions, and the single index and the reflectance follow from the mean electronic permittivity. The principal indices are listed lowest first, and the birefringence is their spread.", "Tensors have x along a and y in the plane of a and b, and a Born tensor is that of the atom at its site's listed position, with a row for each direction of the field. An element's sites are numbered in the structure's order.", "The listed frequencies are harmonic, at Γ and transverse, with each degenerate set given once. Stability away from Γ wasn't calculated.", "The static permittivity is for a cell that keeps its shape, so it leaves out any part from a piezoelectric strain.", "The remaining notes are on the crystal's structure and ground state.", "In a chromate or an alkali metal's vanadate, the gap in r²SCAN+rVV10 can be too wide, as four were by 15 to 23% in our tests."], "values": {"static_permittivity": 5.23, "electronic_permittivity": 2.38, "ionic_permittivity": 2.85, "refractive_index": 1.54, "principal_refractive_indices": [1.532, 1.541, 1.55], "birefringence": 0.018, "reflectance_below_the_gap": 0.045, "electronic_polarisability_Å3_per_formula_unit": 20.5, "static_permittivity_tensor": [[5.03, 0.04, 0.03], [0.04, 5.52, -0.02], [0.03, -0.02, 5.14]], "electronic_permittivity_tensor": [[2.38, 0.01, 0], [0.01, 2.4, 0], [0, 0, 2.35]], "born_charges_e": [{"site": "Li1", "mean": 0.98, "tensor": [[0.92, 0.01, -0.02], [0.01, 1.06, 0.04], [-0.07, -0.03, 0.97]]}, {"site": "Li2", "mean": 1.1, "tensor": [[1.34, 0.08, 0.14], [-0.08, 0.96, 0.01], [-0.14, 0, 1.01]]}, {"site": "Li3", "mean": 1.0, "tensor": [[0.96, 0.01, -0.01], [-0.01, 0.94, 0.02], [0.06, 0.01, 1.12]]}, {"site": "V", "mean": 3.17, "tensor": [[3.23, 0.13, 0.21], [-0.12, 3.22, 0], [-0.21, -0.07, 3.06]]}, {"site": "O1", "mean": -1.21, "tensor": [[-1.24, -0.08, -0.18], [-0.01, -1.18, -0.06], [-0.1, -0.12, -1.2]]}, {"site": "O2", "mean": -1.24, "tensor": [[-1.28, -0.16, 0], [-0.11, -1.17, 0.02], [0.01, -0.06, -1.27]]}, {"site": "O3", "mean": -1.28, "tensor": [[-1.67, 0.28, 0.14], [-0.12, -1.19, 0.07], [0.03, 0.13, -0.98]]}, {"site": "O4", "mean": -1.29, "tensor": [[-1.65, -0.12, 0.25], [0.05, -1.05, -0.07], [-0.11, -0.06, -1.16]]}, {"site": "O5", "mean": -1.18, "tensor": [[-1.05, -0.01, -0.07], [-0.03, -1.3, -0.19], [-0.02, -0.2, -1.19]]}, {"site": "O6", "mean": -1.73, "tensor": [[-1.44, 0.33, 0.59], [0.42, -1.5, -0.67], [0.72, -0.56, -2.25]]}, {"site": "O7", "mean": -1.79, "tensor": [[-1.25, 0.29, -0.44], [0.16, -1.61, 0.84], [-0.43, 0.67, -2.5]]}, {"site": "O8", "mean": -1.79, "tensor": [[-1.28, -0.56, -0.08], [-0.48, -3.1, -0.19], [0.02, -0.07, -0.97]]}, {"site": "O9", "mean": -1.31, "tensor": [[-1.15, 0.08, 0.1], [-0.08, -1.75, 0.3], [-0.02, -0.05, -1.03]]}, {"site": "O10", "mean": -1.29, "tensor": [[-1.13, -0.19, 0.02], [-0.11, -0.77, 0], [-0.15, -0.06, -1.98]]}, {"site": "O11", "mean": -1.28, "tensor": [[-0.91, 0, 0], [0.04, -1.84, -0.33], [0.07, 0.05, -1.07]]}, {"site": "O12", "mean": -1.66, "tensor": [[-3.11, -0.1, -0.11], [-0.07, -0.99, -0.01], [-0.11, 0.02, -0.88]]}, {"site": "H1", "mean": 0.64, "tensor": [[0.34, 0.13, 0.18], [0.11, 0.54, 0.37], [0.21, 0.45, 1.05]]}, {"site": "H2", "mean": 0.63, "tensor": [[0.35, 0.12, -0.16], [0.15, 0.73, -0.5], [-0.18, -0.4, 0.82]]}, {"site": "H3", "mean": 0.68, "tensor": [[0.48, 0.21, 0.28], [0.19, 0.56, 0.42], [0.25, 0.48, 1.0]]}, {"site": "H4", "mean": 0.61, "tensor": [[0.46, -0.28, 0], [-0.23, 1.09, -0.07], [-0.02, -0.05, 0.3]]}, {"site": "H5", "mean": 0.73, "tensor": [[1.57, 0.23, 0.13], [0.53, 0.32, 0.05], [0.09, 0.01, 0.3]]}, {"site": "H6", "mean": 0.73, "tensor": [[1.54, -0.3, 0.12], [-0.35, 0.38, 0.01], [0.42, -0.06, 0.27]]}, {"site": "H7", "mean": 0.7, "tensor": [[0.35, 0.01, 0.1], [-0.02, 0.32, -0.24], [0.36, -0.53, 1.43]]}, {"site": "H8", "mean": 0.71, "tensor": [[0.36, 0.1, 0], [0.35, 1.44, 0.3], [0.12, 0.45, 0.35]]}, {"site": "H9", "mean": 0.72, "tensor": [[0.32, 0.02, -0.06], [0.02, 0.36, 0.28], [-0.08, 0.68, 1.48]]}, {"site": "H10", "mean": 0.7, "tensor": [[0.31, -0.05, 0], [-0.1, 1.06, -0.9], [0, -0.5, 0.73]]}, {"site": "H11", "mean": 0.71, "tensor": [[0.35, -0.16, -0.1], [-0.35, 1.05, 0.88], [-0.13, 0.48, 0.73]]}, {"site": "H12", "mean": 0.74, "tensor": [[0.38, 0.19, -0.03], [0.37, 1.5, -0.28], [-0.12, -0.46, 0.34]]}, {"site": "H13", "mean": 0.61, "tensor": [[1.18, -0.06, -0.11], [-0.09, 0.35, 0.03], [-0.02, 0.02, 0.3]]}, {"site": "H14", "mean": 0.6, "tensor": [[1.15, 0.22, 0.03], [0.16, 0.32, -0.04], [0, -0.03, 0.35]]}, {"site": "H15", "mean": 0.62, "tensor": [[0.78, -0.81, -0.26], [-0.43, 0.8, 0.15], [-0.08, 0.08, 0.27]]}, {"site": "H16", "mean": 0.61, "tensor": [[0.78, 0.43, -0.69], [0.23, 0.45, -0.25], [-0.34, -0.21, 0.6]]}], "infrared_active_frequencies_cm-1": [66, 85, 88, 114, 127, 130, 140, 154, 166, 180, 195, 207, 209, 215, 223, 243, 246, 254, 256, 264, 273, 280, 292, 298, 311, 323, 333, 346, 352, 364, 376, 390, 447, 458, 461, 473, 481, 492, 504, 520, 529, 656, 663, 698, 726, 737, 752, 760, 770, 782, 785, 797, 814, 829, 836, 858, 863, 899, 910, 915, 930, 954, 964, 974, 991, 1007, 1021, 1038, 1082, 1639, 1647, 1656, 1674, 1687, 1694, 1708, 1720, 2984, 3015, 3019, 3062, 3070, 3088, 3101, 3135, 3145, 3152, 3191, 3238, 3261, 3294, 3298, 3337], "permittivity_that_each_adds": [0.03, 0.03, 0.02, 0.02, 0.01, 0.05, 0.02, 0.06, 0.02, 0.1, 0.16, 0.03, 0.04, 0.06, 0.12, 0.09, 0.08, 0.06, 0.08, 0.13, 0.04, 0.04, 0.04, 0.07, 0.05, 0.01, 0.13, 0.04, 0.0, 0.04, 0.03, 0.03, 0.05, 0.05, 0.05, 0.04, 0.01, 0.01, 0.01, 0.02, 0.03, 0.01, 0.0, 0.01, 0.01, 0.01, 0.03, 0.05, 0.09, 0.03, 0.02, 0.08, 0.06, 0.06, 0.01, 0.03, 0.02, 0.01, 0.01, 0.01, 0.0, 0.0, 0.01, 0.01, 0.01, 0.01, 0.02, 0.01, 0.01, 0.0, 0.0, 0.0, 0.0, 0.0, 0.0, 0.0, 0.0, 0.02, 0.0, 0.04, 0.02, 0.01, 0.01, 0.04, 0.01, 0.03, 0.01, 0.01, 0.0, 0.01, 0.01, 0.0, 0.0], "other_optical_frequencies_cm-1": [], "highest_polar_longitudinal_frequency_cm-1": 3350}, "structure": {"cell": {"a": 5.859, "b": 6.448, "c": 7.229, "alpha": 88.92, "beta": 89.54, "gamma": 88.95}, "sites": [["Li", "1a", 0, 0, 0], ["Li", "1a", 0.0929, 0.6165, 0.4833], ["Li", "1a", 0.5005, 0.1096, 0.7679], ["V", "1a", 0.5861, 0.4913, 0.2692], ["O", "1a", 0.0109, 0.4978, 0.7251], ["O", "1a", 0.0135, 0.911, 0.4967], ["O", "1a", 0.0862, 0.1641, 0.2063], ["O", "1a", 0.0871, 0.7135, 0.0332], ["O", "1a", 0.166, 0.1067, 0.7874], ["O", "1a", 0.4223, 0.5956, 0.4433], ["O", "1a", 0.523, 0.6169, 0.0643], ["O", "1a", 0.523, 0.2338, 0.25], ["O", "1a", 0.5633, 0.9733, 0.5354], ["O", "1a", 0.5668, 0.4042, 0.7547], ["O", "1a", 0.6655, -0.0041, 0.9816], ["O", "1a", 0.8719, 0.5117, 0.3106], ["H", "1a", 0.0373, 0.5794, 0.8374], ["H", "1a", 0.0469, 0.9996, 0.3866], ["H", "1a", 0.1147, 0.0334, 0.6757], ["H", "1a", 0.1188, 0.2533, 0.7661], ["H", "1a", 0.2513, 0.1968, 0.2172], ["H", "1a", 0.2521, 0.6789, 0.0523], ["H", "1a", 0.4992, 0.482, 0.6482], ["H", "1a", 0.4997, 0.8379, 0.5005], ["H", "1a", 0.538, 0.486, 0.8683], ["H", "1a", 0.541, 0.0693, 0.4269], ["H", "1a", 0.6115, 0.0846, 0.086], ["H", "1a", 0.6153, 0.8529, 0.0143], ["H", "1a", 0.8461, 0.9268, 0.5139], ["H", "1a", 0.8467, 0.4645, 0.73], ["H", "1a", 1.0018, 0.2916, 0.2442], ["H", "1a", 1.0032, 0.6399, 0.1337]], "relaxed_in": "r²SCAN+rVV10", "starting_structure": "a calculated one from the Materials Project"}, "ground_state": {"method": "r²SCAN+rVV10", "program": "dft", "energy_above_hull_meV_per_atom": 0, "magnetic_order": "none"}, "notes_on_the_results": {"notes": ["Of the 2.85 that the ions add to the mean permittivity, 0.16 comes from the vibration at 195 cm⁻¹ (kinetic energy 77% O). The polar vibrations' mean frequency, weighted by what each adds and taken over inverse squares, is 274 cm⁻¹. That leaves out those under 114 cm⁻¹, which together add only 0.08.", "The lowest optical vibration's kinetic energy is 81% O, and the highest one's 96% H."]}, "run_times": {"this_property": ["r²SCAN+rVV10 finite-difference Γ-point phonons with their ground state (32 atoms, 36 k-points): 9.9 min on 16 vCPUs (AMD EPYC).", "r²SCAN DFPT permittivity and Born charges with their ground state (32 atoms, 36 k-points, further k-points of its own for the field's response): 15 s on 16 vCPUs (AMD EPYC).", "Together these used 2.7 vCPU-hours."]}}